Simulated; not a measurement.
{"title": "First ligand exchange, on hydroxylated monoclinic HfO₂(-111), with 2.3 terminal OH and 2.3 bridging OH per nm²: SiMeCl₃ binds at O–H and loses Cl as HCl", "sort": "first ligand exchange", "process": "Steps of this sort occur in a precursor's half-cycle of atomic layer deposition. These molecules and this surface are one of many combinations that were calculated for comparison, and need not be a working process.", "equation": "O–H* + SiMeCl₃ → O–SiMeCl₂* + HCl", "notation": "A star marks what is bound to the surface. Me is methyl.", "surface": "hydroxylated monoclinic HfO₂(-111), with 2.3 terminal OH and 2.3 bridging OH per nm²", "molecules": ["SiMeCl₃, trichloro(methyl)silane", "HCl, hydrogen chloride"], "series": [{"series": "on several surfaces: SiMeCl₃ binds at X–H and loses Cl as HCl", "what_changes": "the surface", "here": "hydroxylated monoclinic HfO₂(-111), with 2.3 terminal OH and 2.3 bridging OH per nm²"}, {"series": "on hydroxylated monoclinic HfO₂(-111), with 2.3 terminal OH and 2.3 bridging OH per nm²: SiMeL₃ binds at O–H and loses L as HL", "what_changes": "the ligand L", "here": "Cl"}, {"series": "on hydroxylated monoclinic HfO₂(-111), with 2.3 terminal OH and 2.3 bridging OH per nm²: a precursor of Si binds at O–H and loses Cl as HCl", "what_changes": "the rest of the precursor", "here": "SiMeCl₃"}], "method": {"slab": "The slab was cut from the bulk crystal, with 3 trilayers, of which the lowest is held. Water was split on it, at places that were sought with the learned potential PET-MAD and ranked in r²SCAN+rVV10. Its back has the same ending, which is held too. The cell has r²SCAN+rVV10's own lattice constants. A terminal OH can lean over to bridge two Hf at almost no change of energy, so an adsorbate can move it. On the like face of ZrO₂ every OH is bridging. For this record DFT relaxed all but the 45 held atoms of the slab's 126 (Hf₃₆H₁₂O₇₈), in a periodic cell of 11.87 by 12.09 Å at 114° (1.31 nm²) that is 27.5 Å high. Any DFT that went into making the slab beforehand, as for its lattice constants, was done in our DFT code, another plane-wave PAW code.", "dft": "Plane-wave PAW DFT in VASP 6.6.1, with a cutoff of 500 eV, the Γ point alone, Gaussian smearing of 0.01 eV and a dipole correction. Each gas is one molecule in a box, at the same cutoff. The PAW datasets are VASP's C_GW_new, Cl_h, H_GW, Hf_sv_GW, O_GW_new and Si, whose projectors are applied in real space on slabs. Structures were converged on r²SCAN+rVV10's own forces, to 0.03 eV/Å unless a doubt says otherwise, by our optimiser, in which a learned potential only chooses the next point. Each energy is then a single point from a fresh start, with its total moment held at a whole number. Where a closed shell on a slab had orbitals that polarise easily, or a narrow gap, a start with opposed moments was tried too, and a triplet if that won, if the gap was narrow or, in r²SCAN+rVV10, if one atom had filled and empty levels close together. A molecule with a small gap was tried at other total moments. Other methods began from r²SCAN+rVV10's moments, and on a slab kept an open shell's total. The lowest state is given, and that search can miss a lower one. The values in HSE06-D3(BJ), rev-vdW-DF2 and RPBE are such single points on r²SCAN+rVV10's structures, and not those methods' own minima or saddles. RPBE has no dispersion term, so can put a state that dispersion binds, as it does a large adsorbed molecule, far too high. Short launches in RPBE start each run, seed its spins, and print the charges of r²SCAN+rVV10's orbitals, which they then hold still. Their energies and forces, of which VASP can warn, aren't used.", "search": "Paths were searched with the potential PET-MAD (PET-MAD-S 1.6, learned from r²SCAN without spin), with D3(BJ) added. From 16 choices of reacting atoms it relaxed 224 poses with the bonds half made, tried to climb from 33 of them to saddles, and drove the bonds from 20 other starts, and found 11 paths, repeats included. The choices were of these sorts: at an OH bonded to one Hf, with that group's own hydrogen; at an OH bonded to two Hf, with that group's own hydrogen; at an OH bonded to two Hf, with the proton of a neighbour, an OH bonded to one Hf; at an OH bonded to one Hf, with the proton of a neighbour, an OH bonded to two Hf; at an O atom bonded to three Hf, with the proton of a neighbour, an OH bonded to two Hf; at an O atom bonded to three Hf, with the proton of a neighbour, an OH bonded to one Hf. A second learned potential made 176 further searches for saddles and relaxed 200 poses of the adsorbed gas. 5 of the lowest paths were then tried in DFT. Each saddle has a negative curvature in DFT, and was followed down on both sides. A lower path, or another reaction altogether, may exist. Any barrier between the gas and the path's start wasn't searched for in DFT.", "zero_point_terms": "They are harmonic, from the vibrations of 11 atoms at and around the reacting bonds, with all the others held. Each is for r²SCAN+rVV10's own states, and needn't suit a method whose value is between others. DFT's are from central differences of 0.03 Å, which soften the turning of an X–H, so that a free H₂'s or HF's reads up to about 200i cm⁻¹. "}, "known_errors": ["This sort of step missed our check against measurements. Against 4 measured apparent activation energies, of silanes with silica's OH and of water with Al–CH₃, with zero-point terms added, r²SCAN+rVV10 was off by 0.27 eV on average (31% of their mean size), and too low in 2. On the same structures the error was 0.26 eV (30%) in HSE06-D3(BJ), 0.28 eV (33%) in rev-vdW-DF2, 0.48 eV (56%) in RPBE. Of 5 differences over 0.3 eV between those cases, r²SCAN+rVV10 had the right sign in 3, and was off by 0.45 eV (55%) on average. One reference was measured in supercritical CO₂, and one is our slope through two measured rates. No barrier of a metal precursor, or on a nitride, was checked. As a rough test of energies, one molecule's ligand exchanges in r²SCAN+rVV10 released this share of a whole cycle's measured heat, which includes the film's condensation: 72% for Al₂O₃. These checks, and any counts of repeated searches, are from calculations in our DFT code, another code. On our DFT code's structures for 81 cases, VASP's barriers and energies differed from that code's by a mean 0.016 eV in r²SCAN+rVV10 (1.4% of their mean size), by 0.009 eV or less in HSE06-D3(BJ) and RPBE (under 1%), and by 0.031 eV in rev-vdW-DF2 (3%). In the 38 quickest of 64 cases that were repeated whole, r²SCAN+rVV10's values differed by a median 0.013 eV (1%). But three of those searches ended with another path or site, and had values up to fourfold, or 1.5 eV, apart.", "In 97 random steps of this kind, searched with one potential, a second search with twice the tries found a path more than 0.1 eV lower, or one with no barrier, in 16, where barriers averaged 0.9 eV. Three slower ones hadn't ended, and neither search can find a mechanism that wasn't among its routes.", "In our DFT code, a finer k-mesh moved barriers and reaction energies by under 0.01 eV on average (under 1%), and by 0.17 eV at most.", "Energies are electronic ones, extrapolated to no smearing, with no zero-point, thermal or entropy terms and no spin–orbit coupling. They hold for this slab and coverage, and the slab's size wasn't varied for this case."], "reacting_bonds": {"site_and_mechanism": "at an OH bonded to one Hf, with that group's own hydrogen", "bonds_to_form": ["H124–Cl133", "Si127–O121"], "bonds_to_break": ["O121–H124", "Si127–Cl133"]}, "outcome": "Three saddles were found on the path. The path's largest rise is from intermediate 4 to the products apart.", "values": [{"quantity": "barrier", "definition": "The energy of saddle 1 less that of the path's start. It's the path's largest rise from a minimum to a later saddle.", "eV": null}, {"quantity": "saddle's energy from the gas", "definition": "The energy of saddle 1 less that of the reactants apart. It's negative where the saddle lies below the gas's level.", "eV": null}, {"quantity": "reverse barrier", "definition": "The energy of saddle 1 less that of intermediate 4. It's the largest such rise on the way back from the path's end.", "eV": null}, {"quantity": "largest rise", "definition": "Each method's own largest rise from one state to a later one, between the reactants and the products, among the states that it calculated. In r²SCAN+rVV10 it's from intermediate 4 to the products apart.", "eV": null}, {"quantity": "adsorption energy", "definition": "The energy of intermediate 2 less that of the reactants apart. It's negative where the gas binds. In that state O121–Si127 formed already, though none of the step's bonds has parted. But that state lies past the path's highest saddle, so it isn't the one in which the gas first binds. Places near the reacting sites were searched, and DFT also began from the lowest pose of a separate search over the whole face.", "eV": {"r²SCAN+rVV10": -1.34, "HSE06-D3(BJ)": -1.48, "rev-vdW-DF2": -1.12}, "zero_point_term_to_add_eV": {"r²SCAN+rVV10": 0.04}}, {"quantity": "reaction energy", "definition": "The energy of the products apart less that of the reactants apart. It's negative where the step releases energy. The surface after was relaxed from this path's end, and may not be in its lowest form.", "eV": {"r²SCAN+rVV10": -0.93, "HSE06-D3(BJ)": -1.08, "rev-vdW-DF2": -0.8, "RPBE": -0.12}, "agreement": "The slab's 3 methods with dispersion agree on the sign, and span 0.28 eV, or 30% of r²SCAN+rVV10's value. RPBE, without dispersion, has the same sign as r²SCAN+rVV10.", "zero_point_term_to_add_eV": {"r²SCAN+rVV10": -0.11}}, {"quantity": "reaction energy to the lowest product found", "definition": "The same equation's energy, to the lowest product of a separate search over sites and conformers, which a learned potential proposed and DFT relaxed. No path to that product was calculated. This case's series take this value. Its route or site, before it relaxed: at an OH bonded to one Hf, with that group's own hydrogen. In it O121 is bonded to Si127 and Hf97; Si127 is bonded to O121, C128, Cl134 and Cl132. It's the lower of the two in r²SCAN+rVV10, but in RPBE the product of the plain reaction energy lies lower.", "eV": {"r²SCAN+rVV10": -1.11, "HSE06-D3(BJ)": -1.22, "rev-vdW-DF2": -0.94, "RPBE": -0.05}, "agreement": "The slab's 3 methods with dispersion agree on the sign, and span 0.28 eV, or 25% of r²SCAN+rVV10's value. RPBE, without dispersion, has the same sign as r²SCAN+rVV10."}, {"quantity": "reaction energy before anything leaves", "definition": "The energy of the path's end less that of the reactants apart.", "eV": {"r²SCAN+rVV10": -1.58, "HSE06-D3(BJ)": -1.7, "rev-vdW-DF2": -1.35, "RPBE": -0.07}, "agreement": "The slab's 3 methods with dispersion agree on the sign, and span 0.35 eV, or 22% of r²SCAN+rVV10's value. RPBE, without dispersion, has the same sign as r²SCAN+rVV10.", "zero_point_term_to_add_eV": {"r²SCAN+rVV10": -0.06}}, {"quantity": "desorption energy of what leaves", "definition": "The energy of the products apart less that of the path's end. It includes the surface's relaxation afterwards, and no barrier to it was searched for.", "eV": {"r²SCAN+rVV10": 0.64, "HSE06-D3(BJ)": 0.62, "rev-vdW-DF2": 0.56, "RPBE": -0.05}, "agreement": "The slab's 3 methods with dispersion agree on the sign, and span 0.08 eV, or 12% of r²SCAN+rVV10's value. RPBE, without dispersion, has the opposite sign to r²SCAN+rVV10.", "zero_point_term_to_add_eV": {"r²SCAN+rVV10": -0.05}}], "notes": ["Where two minima follow each other on the path, the saddle between them wasn't located. They can differ in conformation or in bonding.", "DFT's first path began with a bond already parted or formed, and the way there raised its top to -0.26 eV from the reactants apart in r²SCAN+rVV10. It then tried the proposed paths that start whole and whose saddles lay below that. That gave a path whose saddles and end reach -0.53 eV, and whose last energy, with any further reactions, is -0.93 eV. It was less sound or not clearly better, so this record gives the first. The first's last energy is -0.93 eV.", "No rate is given, since the barrier or the vibrations that were calculated don't support one.", "HSE06-D3(BJ)'s exact exchange is on VASP's coarser grid (PRECFOCK = Fast). "], "states": {"about": "All of these are r²SCAN+rVV10's, unless a key names another method. An atom's number is its place in the cell, and a bonded neighbour is any atom within about 1.3 times the sum of the covalent radii, which at a saddle can be a mere contact. Energies count from the surface before the step, with any arriving gas far away. An imaginary wavenumber is from DFT's curvature along a direction that the optimiser's model gave, so its size is roughly a lower limit. Stiff vibrations are the harmonic ones above 1300 cm⁻¹, of the atoms around the reacting bonds alone. A slab's gap and edges are those of the whole thin slab at its k-points, surface states and underside included, so they aren't the material's own. Where a molecule has no bound empty level, its LUMO is a state of its box. The dipole is the whole cell's, and is positive where its positive end is on top. Bader's charges are from VASP's smooth valence density, in basins that critic2 found, and in tests lay up to 0.23 e from those of our DFT code (about 6% of Si's, and 10% of H's). ", "in_order": [{"state": "the surface before the step", "is": "a minimum", "lengths_Å": {"O121–H124": 0.96}, "stiff_vibrations_per_cm": [3812], "bonded_neighbours_Å": {"O121": "H124 0.96, Hf97 2.04", "H124": "O121 0.96"}, "bader_charges_e": {"O121": -1.29, "H124": 0.61}, "gap_eV": {"r²SCAN+rVV10": 4.84, "HSE06-D3(BJ)": 5.93}, "band_edges_from_the_vacuum_eV": {"r²SCAN+rVV10": {"highest_filled": -7.02, "lowest_empty": -2.18}, "HSE06-D3(BJ)": {"highest_filled": -7.75, "lowest_empty": -1.82}}, "dipole_e_Å": 0.01}, {"state": "the arriving gas", "is": "a molecule of SiCH₃Cl₃", "lengths_Å": {"Si127–Cl133": 2.04}, "stiff_vibrations_per_cm": [1437, 1438, 3035, 3127, 3128], "bonded_neighbours_Å": {"Si127": "C128 1.84, Cl133 2.04, Cl134 2.04, Cl132 2.04", "Cl133": "Si127 2.04"}, "bader_charges_e": {"Si127": 2.86, "Cl133": -0.75}, "homo_lumo_gap_eV": {"r²SCAN+rVV10": 7.51, "HSE06-D3(BJ)": 8.06}}, {"state": "the path's start", "is": "a minimum", "energy_eV": -0.86, "lengths_Å": {"H124–Cl133": 5.03, "Si127–O121": 4.22, "O121–H124": 0.96, "Si127–Cl133": 2.03}, "stiff_vibrations_per_cm": [1422, 1441, 3022, 3113, 3120, 3806], "bonded_neighbours_Å": {"O121": "H124 0.96, Hf97 2.04", "H124": "O121 0.96", "Si127": "C128 1.83, Cl133 2.03, Cl134 2.06, Cl132 2.07", "Cl133": "Si127 2.03"}, "bader_charges_e": {"O121": -1.3, "H124": 0.62, "Si127": 2.84, "Cl133": -0.74, "sum over the atoms from the gas": 0.04}, "gap_eV": {"r²SCAN+rVV10": 4.84, "HSE06-D3(BJ)": 5.93}, "dipole_e_Å": 0.24, "other_bonds_since_the_reactants": "Hf101–Cl134 and Hf108–Cl132 formed"}, {"state": "saddle 1", "is": "a saddle", "lengths_Å": {"H124–Cl133": 2.32, "Si127–O121": 2.35, "O121–H124": 0.97, "Si127–Cl133": 2.08}, "angles_deg": {"O121–H124–Cl133": 109, "Si127–Cl133–H124": 75, "H124–O121–Si127": 99, "Cl133–Si127–O121": 77}, "stiff_vibrations_per_cm": [1439, 1443, 3023, 3112, 3121, 3726], "bonded_neighbours_Å": {"O121": "H124 0.97, Hf97 2.15", "H124": "O121 0.97", "Si127": "C128 1.86, Cl133 2.08, Cl134 2.09, Cl132 2.10", "Cl133": "Si127 2.08"}, "bader_charges_e": {"O121": -1.32, "H124": 0.62, "Si127": 2.81, "Cl133": -0.73}, "gap_eV": {"r²SCAN+rVV10": 4.82, "HSE06-D3(BJ)": 5.87}, "dipole_e_Å": 0.06, "other_bonds_since_the_reactants": "Hf101–Cl134 and Hf108–Cl132 formed"}, {"state": "intermediate 1", "is": "a minimum", "energy_eV": -1.34, "lengths_Å": {"H124–Cl133": 2.47, "Si127–O121": 1.71, "O121–H124": 0.98, "Si127–Cl133": 2.23}, "other_bonds_since_the_reactants": "Hf101–Cl134 and Hf108–Cl132 formed"}, {"state": "intermediate 2", "is": "a minimum", "energy_eV": -1.34, "lengths_Å": {"H124–Cl133": 2.41, "Si127–O121": 1.71, "O121–H124": 0.98, "Si127–Cl133": 2.24}, "stiff_vibrations_per_cm": [1430, 1446, 3032, 3118, 3151, 3565], "bonded_neighbours_Å": {"O121": "H124 0.98, Si127 1.71, Hf97 2.30", "H124": "O121 0.98", "Si127": "O121 1.71, C128 1.85, Cl132 2.14, Cl133 2.24, Cl134 2.31", "Cl133": "Si127 2.24"}, "bader_charges_e": {"O121": -1.46, "H124": 0.67, "Si127": 2.87, "Cl133": -0.76}, "gap_eV": {"r²SCAN+rVV10": 4.83, "HSE06-D3(BJ)": 5.93}, "dipole_e_Å": -0.03, "other_bonds_since_the_reactants": "Hf101–Cl134 and Hf108–Cl132 formed"}, {"state": "saddle 2", "is": "a saddle", "energy_eV": -1.15, "lengths_Å": {"H124–Cl133": 1.96, "Si127–O121": 1.67, "O121–H124": 1.01, "Si127–Cl133": 2.82}, "angles_deg": {"O121–H124–Cl133": 135, "Si127–Cl133–H124": 49, "H124–O121–Si127": 102, "Cl133–Si127–O121": 71}, "stiff_vibrations_per_cm": [1426, 1439, 2950, 3032, 3113, 3157], "bonded_neighbours_Å": {"O121": "H124 1.01, Si127 1.67, Hf97 2.29", "H124": "O121 1.01", "Si127": "O121 1.67, C128 1.84, Cl132 2.09, Cl134 2.12", "Cl133": "none"}, "bader_charges_e": {"O121": -1.5, "H124": 0.67, "Si127": 2.89, "Cl133": -0.73}, "gap_eV": {"r²SCAN+rVV10": 4.61, "HSE06-D3(BJ)": 5.57}, "dipole_e_Å": -0.08, "other_bonds_since_the_reactants": "Hf101–Cl134 and Hf108–Cl132 formed"}, {"state": "intermediate 3", "is": "a minimum", "energy_eV": -1.69, "lengths_Å": {"H124–Cl133": 1.92, "Si127–O121": 1.65, "O121–H124": 1.03, "Si127–Cl133": 3.87}, "other_bonds_since_the_reactants": "Hf100–Cl133 and Hf101–Cl134 formed"}, {"state": "intermediate 4", "is": "a minimum", "energy_eV": -1.72, "lengths_Å": {"H124–Cl133": 1.91, "Si127–O121": 1.65, "O121–H124": 1.04, "Si127–Cl133": 3.97}, "stiff_vibrations_per_cm": [1420, 1434, 2499, 3021, 3111, 3117], "bonded_neighbours_Å": {"O121": "H124 1.04, Si127 1.65, Hf97 2.31", "H124": "O121 1.04", "Si127": "O121 1.65, C128 1.83, Cl132 2.03, Cl134 2.07", "Cl133": "Hf100 2.59"}, "bader_charges_e": {"O121": -1.5, "H124": 0.65, "Si127": 2.94, "Cl133": -0.7}, "gap_eV": {"r²SCAN+rVV10": 4.48, "HSE06-D3(BJ)": 5.49}, "dipole_e_Å": 0.0, "other_bonds_since_the_reactants": "Hf100–Cl133 and Hf101–Cl134 formed"}, {"state": "saddle 3", "is": "a saddle", "energy_eV": -1.57, "lengths_Å": {"H124–Cl133": 1.41, "Si127–O121": 1.61, "O121–H124": 1.46, "Si127–Cl133": 3.79}, "angles_deg": {"O121–H124–Cl133": 176, "Si127–Cl133–H124": 22, "H124–O121–Si127": 111, "Cl133–Si127–O121": 44}, "stiff_vibrations_per_cm": [1389, 1425, 1437, 3020, 3108, 3118], "bonded_neighbours_Å": {"O121": "Si127 1.61, Hf97 2.17", "H124": "Cl133 1.41", "Si127": "O121 1.61, C128 1.83, Cl132 2.04, Cl134 2.10", "Cl133": "H124 1.41, Hf100 2.81"}, "bader_charges_e": {"O121": -1.48, "H124": 0.47, "Si127": 2.94, "Cl133": -0.52}, "gap_eV": {"r²SCAN+rVV10": 4.78, "HSE06-D3(BJ)": 5.9}, "dipole_e_Å": -0.05, "other_bonds_since_the_reactants": "Hf100–Cl133 and Hf101–Cl134 formed"}, {"state": "the path's end", "is": "a minimum", "energy_eV": -1.58, "lengths_Å": {"H124–Cl133": 1.35, "Si127–O121": 1.6, "O121–H124": 1.65, "Si127–Cl133": 3.88}, "stiff_vibrations_per_cm": [1425, 1437, 2004, 3018, 3106, 3116], "bonded_neighbours_Å": {"O121": "Si127 1.60, Hf97 2.14", "H124": "Cl133 1.35", "Si127": "O121 1.60, C128 1.83, Cl132 2.05, Cl134 2.10", "Cl133": "H124 1.35, Hf100 2.86"}, "bader_charges_e": {"O121": -1.5, "H124": 0.43, "Si127": 2.94, "Cl133": -0.46}, "gap_eV": {"r²SCAN+rVV10": 4.79, "HSE06-D3(BJ)": 5.9}, "dipole_e_Å": -0.05, "other_bonds_since_the_reactants": "Hf100–Cl133 and Hf101–Cl134 formed"}, {"state": "the surface after the step", "is": "a minimum", "lengths_Å": {"Si127–O121": 1.58}, "stiff_vibrations_per_cm": [1428, 1438, 3020, 3107, 3119], "bonded_neighbours_Å": {"O121": "Si127 1.58, Hf97 2.05", "Si127": "O121 1.58, C128 1.84, Cl132 2.05, Cl134 2.12"}, "bader_charges_e": {"O121": -1.5, "Si127": 2.94}, "gap_eV": {"r²SCAN+rVV10": 4.81, "HSE06-D3(BJ)": 5.92}, "band_edges_from_the_vacuum_eV": {"r²SCAN+rVV10": {"highest_filled": -7.09, "lowest_empty": -2.28}, "HSE06-D3(BJ)": {"highest_filled": -7.83, "lowest_empty": -1.91}}, "dipole_e_Å": -0.06, "other_bonds_since_the_reactants": "Hf101–Cl134 formed"}, {"state": "the leaving gas", "is": "a molecule of HCl", "lengths_Å": {"H124–Cl133": 1.28}, "stiff_vibrations_per_cm": [2969], "bonded_neighbours_Å": {"H124": "Cl133 1.28", "Cl133": "H124 1.28"}, "bader_charges_e": {"H124": 0.28, "Cl133": -0.28}, "homo_lumo_gap_eV": {"r²SCAN+rVV10": 7.8, "HSE06-D3(BJ)": 8.31}}]}, "structures": {"about": "Positions in Å of the reacting groups and the atoms that hold them, with the vacuum along +z. The slab is periodic in its plane, so two bonded atoms may be printed a cell apart. The minima and saddles are r²SCAN+rVV10's.", "the path's start": "Hf97 8.24 9.28 14.80; Hf100 10.76 6.89 14.80; Hf101 5.14 10.57 14.84; Hf108 5.00 7.14 15.08; O121 8.00 8.66 16.73; H124 8.81 8.61 17.24; Si127 4.39 9.18 18.86; C128 2.60 9.52 18.93; H129 2.14 9.39 17.95; H130 2.41 10.54 19.28; H131 2.14 8.82 19.63; Cl132 4.73 7.30 18.07; Cl133 5.22 9.14 20.72; Cl134 5.46 10.60 17.83", "saddle 1": "Hf97 8.23 9.30 14.76; Hf100 10.76 6.89 14.81; Hf101 5.13 10.57 14.84; Hf108 5.01 7.14 15.09; O121 7.83 8.84 16.83; H124 8.68 8.77 17.28; Si127 6.46 9.24 18.69; C128 5.54 9.65 20.26; H129 4.49 9.86 20.04; H130 5.98 10.52 20.74; H131 5.59 8.81 20.96; Cl132 5.26 7.64 18.06; Cl133 8.31 8.86 19.57; Cl134 6.00 10.97 17.62", "saddle 2": "Hf97 8.25 9.33 14.69; Hf100 10.75 6.89 14.82; Hf101 5.13 10.59 14.87; Hf108 5.02 7.14 15.12; O121 8.02 9.25 16.98; H124 8.67 8.54 17.27; Si127 6.85 9.17 18.18; C128 7.35 9.56 19.90; H129 6.53 10.09 20.40; H130 8.22 10.23 19.87; H131 7.62 8.67 20.45; Cl132 5.30 7.79 18.10; Cl133 8.57 6.95 18.40; Cl134 5.75 10.89 17.61", "saddle 3": "Hf97 8.27 9.33 14.72; Hf100 10.74 6.88 14.90; Hf101 5.15 10.57 14.88; Hf108 4.99 7.15 15.03; O121 8.22 9.06 16.87; H124 9.34 8.21 17.29; Si127 7.61 9.87 18.12; C128 8.52 11.40 18.57; H129 8.09 11.86 19.46; H130 8.47 12.12 17.75; H131 9.57 11.16 18.77; Cl132 7.49 8.60 19.71; Cl133 10.37 7.31 17.65; Cl134 5.61 10.39 17.74", "the path's end": "Hf97 8.27 9.33 14.73; Hf100 10.74 6.88 14.88; Hf101 5.15 10.57 14.87; Hf108 4.99 7.15 15.03; O121 8.20 9.07 16.85; H124 9.48 8.15 17.35; Si127 7.59 9.86 18.10; C128 8.48 11.39 18.58; H129 8.04 11.83 19.47; H130 8.43 12.13 17.77; H131 9.53 11.16 18.78; Cl132 7.46 8.57 19.69; Cl133 10.47 7.30 17.70; Cl134 5.58 10.40 17.73"}, "run_times": ["search for the step's paths with the learned potential PET-MAD and D3(BJ) (134 atoms): 8,868 s on 16 vCPUs (AMD EPYC).", "first guesses at the step's saddles with the learned potential PET-MAD and D3(BJ) (134 atoms): 595 s on 16 vCPUs (AMD EPYC).", "searches for saddles and their ends with a learned potential, and not DFT, 3 runs (134 atoms): 10 to 612 s each on one shared H100.", "turning groups about their bonds, with no energies: 2 s on 4 vCPUs (Intel Xeon).", "relaxations with a learned potential, and not DFT, 2 runs (132 to 134 atoms): 18 to 28 s each on one shared H100.", "checks of the proposed structures with the learned potential PET-MAD and D3(BJ), 2 runs (134 atoms): 33 to 339 s each on 8 vCPUs (AMD EPYC).", "r²SCAN+rVV10 relaxation in VASP, with the learned potential PET-MAD choosing the steps (126 atoms): 1,140 s on 16 vCPUs (Intel Xeon).", "r²SCAN+rVV10 single point in VASP, after a rough start in RPBE, 27 runs (126 to 134 atoms): 313 to 1,023 s each on 32 vCPUs (AMD EPYC, Intel Xeon).", "r²SCAN+rVV10 relaxation of a molecule in VASP, with the learned potential PET-MAD choosing the steps, 3 runs (2 to 8 atoms): 90 to 240 s each on 8 vCPUs (AMD EPYC, Intel Xeon).", "r²SCAN+rVV10 single point of a molecule in VASP, after a rough start in RPBE, 3 runs (2 to 8 atoms): 86 to 185 s each on 8 vCPUs (AMD EPYC, Intel Xeon).", "r²SCAN+rVV10 search for saddles and their ends in VASP, with the learned potential PET-MAD choosing the steps, 5 runs (134 atoms): 8,626 to 20,173 s each on 32 vCPUs (AMD EPYC, Intel Xeon).", "r²SCAN+rVV10 relaxation in VASP, with the learned potential PET-MAD choosing the steps, 11 runs (132 to 134 atoms): 619 to 1,281 s each on 32 vCPUs (AMD EPYC, Intel Xeon).", "search for the lowest product with the learned potential PET-MAD and D3(BJ) (134 atoms): 417 s on 16 vCPUs (AMD EPYC).", "relaxations with the learned potential PET-MAD and D3(BJ) (132 atoms): 134 s on 16 vCPUs (AMD EPYC).", "rev-vdW-DF2 single point in VASP, after a rough start in RPBE, 16 runs (126 to 134 atoms): 413 to 1,112 s each on 16 vCPUs (AMD EPYC, Intel Xeon).", "RPBE single point in VASP, after a rough start in RPBE, 16 runs (126 to 134 atoms): 303 to 1,065 s each on 16 vCPUs (AMD EPYC, Intel Xeon).", "HSE06-D3(BJ) single point in VASP, after a rough start in RPBE, 16 runs (126 to 134 atoms): 1,348 to 3,739 s each on 32 vCPUs (AMD EPYC, Intel Xeon).", "rev-vdW-DF2 single point of a molecule in VASP, after a rough start in RPBE, 3 runs (2 to 8 atoms): 28 to 86 s each on 8 vCPUs (AMD EPYC).", "RPBE single point of a molecule in VASP, after a rough start in RPBE, 3 runs (2 to 8 atoms): 15 to 33 s each on 8 vCPUs (AMD EPYC).", "HSE06-D3(BJ) single point of a molecule in VASP, after a rough start in RPBE, 3 runs (2 to 8 atoms): 20 to 45 s each on 8 vCPUs (AMD EPYC).", "r²SCAN+rVV10 force constants by finite differences in VASP, 15 runs (126 to 134 atoms): 3,123 to 12,398 s each on 32 vCPUs (AMD EPYC, Intel Xeon).", "r²SCAN+rVV10 force constants by finite differences in VASP, 3 runs (2 to 8 atoms): 201 to 2,082 s each on 8 vCPUs (AMD EPYC)."]}